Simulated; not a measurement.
{"formula": "BaPd2As2", "space_group": "P2_1/m", "property": "electric field gradients and quadrupole couplings", "method": {"name": "r²SCAN", "program": "dft", "known_error": "In our tests on 74 crystals, 83 quadrupole couplings of various elements lay typically 10% from the measured ones, and within 25% four times in five, though small ones can be far off."}, "notes": ["The gradients are for atoms at rest. Vzz is the tensor's principal value of largest size. A coupling is the size of eQVzz/h, for the isotope's tabulated quadrupole moment Q (Stone, IAEA, INDC(NDS)-0833, 2021). A site's number counts its element's sites in the structure's order."], "caution": "Some of these results are doubtful; see the notes after them.", "structure": {"cell": {"a": 4.58, "b": 4.555, "c": 10.155, "beta": 90.2}, "sites": [["Ba", "2e", 0.2486, 0.25, 0.2485], ["Pd", "2e", 0.2522, 0.25, 0.886], ["Pd", "2e", 0.721, 0.25, 0.4988], ["As", "2e", 0.2382, 0.25, 0.6236], ["As", "2e", 0.7525, 0.25, 0.9992]], "relaxed_in": "r²SCAN", "starting_structure": "a calculated one from the Alexandria database"}, "values": {"sites": {"Ba": {"Vzz_1e21_V_per_m2": -1.21, "asymmetry": 0.37, "isotope": "137Ba", "quadrupole_coupling_size_MHz": 6.92, "highest_NQR_line_MHz": 3.54}, "Pd1": {"Vzz_1e21_V_per_m2": null}, "Pd2": {"Vzz_1e21_V_per_m2": null}, "As1": {"Vzz_1e21_V_per_m2": 4.33, "asymmetry": 0.04, "Vzz_axis": "at 74° to its shortest bond (to Pd)", "isotope": "75As", "quadrupole_coupling_size_MHz": 32.6, "highest_NQR_line_MHz": 16.3}, "As2": {"Vzz_1e21_V_per_m2": -14.8, "asymmetry": 0.06, "Vzz_axis": "along c", "isotope": "75As", "quadrupole_coupling_size_MHz": 111, "highest_NQR_line_MHz": 55.6}}}, "ground_state": {"method": "r²SCAN", "program": "dft", "energy_above_hull_meV_per_atom": 16, "magnetic_order": "none"}, "notes_on_the_results": {"notes": ["In 10²¹ V/m², Vzz comes out as −0.81 (asymmetry 0.50) at Pd1 and +2.84 (asymmetry 0.34) at Pd2. That isn't given as a value, since it's what is left of large parts that cancel, on which our codes have disagreed.", "By Löwdin's projections, As1's p orbital along the axis of Vzz holds 1.19 electrons, and the two across it 1.23 each on average; As2's p orbital along the axis of Vzz holds 1.31 electrons, and the two across it 1.09 each on average. These counts move charge from anions to cations, so they compare only between sites with like neighbours, and to about 0.03 electron. In our tests such counts followed large changes of a gradient, but not always those of about 10%.", "At Ba, a coarser mesh of k-points may change the gradient by up to a quarter, or by 0.04 × 10²¹ V/m² where it is small.", "The remaining notes are on the crystal's structure and ground state.", "The crystal lies 16 meV per atom above another structure of this formula, one from the Materials Project in space group I4/mmm."]}, "run_times": {"this_property": ["r²SCAN single point with electric field gradients, 2 runs (10 atoms): 34 s (880 k-points) and 60 s (1,872 k-points) on 16 vCPUs (Intel Xeon).", "r²SCAN single point (10 atoms, 432 k-points): 26 s on 16 vCPUs (Intel Xeon).", "Together these used 32 vCPU-minutes."]}}